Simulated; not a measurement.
{"formula": "RbAg3SeS", "space_group": "C2/m", "property": "band gap", "method": {"name": "HSE06, without phonons or spin–orbit coupling, but for the values that name the coupling", "program": "dft", "known_error": "In our tests on 80 compounds of Cu or Ag, HSE06 missed the measured gap by 0.35 eV on average, and was usually too narrow."}, "structure": {"cell": {"a": 16.489, "b": 4.31, "c": 8.896, "beta": 113.82}, "sites": [["Rb", "4i", 0.128, 0, 0.0443], ["Ag", "4i", 0.0558, 0, 0.4004], ["Ag", "4i", 0.3132, 0, 0.5614], ["Ag", "4i", 0.4102, 0, 0.3493], ["Se", "4i", 0.1998, 0, 0.7014], ["S", "4i", 0.4783, 0, 0.7748]], "relaxed_in": "r²SCAN", "starting_structure": "a calculated one, made by putting other elements into a structure from the Materials Project or the Crystallography Open Database and relaxing it with the learned potential PET-OMat"}, "values": {"band_gap_eV": 0.92, "gap_type": "direct", "valence_top_at": "Γ", "conduction_bottom_at": "Γ", "least_direct_gap_eV": 0.92, "band_gap_with_spin_orbit_eV": 0.91}, "ground_state": {"method": "r²SCAN", "program": "dft", "energy_above_hull_meV_per_atom": 0, "band_gap_eV": 0.43, "magnetic_order": "none"}, "notes_on_the_results": {"notes": ["The gap with spin–orbit coupling is HSE06's, less the 0.01 eV that the coupling takes from the gap in r²SCAN on this structure."]}, "run_times": {"this_property": ["HSE06 single point with band energies (12 atoms, 60 k-points, bands at 3 k-points): 79 s on 16 vCPUs (Intel Xeon).", "HSE06 single point (12 atoms, 60 k-points): 57 s on 16 vCPUs (Intel Xeon).", "r²SCAN+SOC single point with band energies (12 atoms, 60 k-points, with a search for the band edges over many further k-points): 23 s on 16 vCPUs (Intel Xeon).", "Together these used 42 vCPU-minutes.", "Of these, the runs added for a study of the band edges with spin–orbit coupling (methods run: r²SCAN+SOC) used 6.1 vCPU-minutes.", "A calculation may also rest on runs that weren't added for it."]}}